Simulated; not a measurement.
{"formula": "VNi6Pt2", "space_group": "C2/m", "property": "electric field gradients and quadrupole couplings", "method": {"name": "r²SCAN", "program": "our DFT code", "known_error": "These runs use our DFT code's usual PAW data, as the ground state did."}, "notes": ["The gradients are for atoms at rest. Vzz is the tensor's principal value of largest size. A coupling is the size of eQVzz/h, for the isotope's tabulated quadrupole moment Q (Stone, IAEA, INDC(NDS)-0833, 2021). A site's number counts its element's sites in the structure's order.", "Spin–orbit coupling is left out, which can move the gradients at and beside Pt. In our tests it moved some heavy elements' by next to nothing, and Bi's in Bi₂Se₃ by over half.", "We haven't compared a gradient at Pt with measurement, so the known error doesn't cover it.", "The gradients are those of the magnetic state, whose order, uneven filling of the orbitals or slight distortion can give a site a gradient or an asymmetry that the structure's symmetry forbids. Where it makes a site's atoms differ, the largest is given. An NQR line leaves out the hyperfine field of that order, which would split it.", "The remaining notes are on the crystal's structure and ground state.", "r²SCAN can give a metal moments that are too large, or that the real one lacks, and can choose the wrong order."], "caution": "Some of these results are doubtful; see the notes after them.", "values": {"sites": {"V": {"Vzz_1e21_V_per_m2": 2.24, "asymmetry": 0.11, "isotope": "51V", "quadrupole_coupling_size_MHz": 2.82, "highest_NQR_line_MHz": 0.604}, "Ni1": {"Vzz_1e21_V_per_m2": -1.63, "asymmetry": 0.88, "isotope": "61Ni", "quadrupole_coupling_size_MHz": 6.37, "highest_NQR_line_MHz": 3.57}, "Ni2": {"Vzz_1e21_V_per_m2": -1.7, "asymmetry": 0.46, "isotope": "61Ni", "quadrupole_coupling_size_MHz": 6.67, "highest_NQR_line_MHz": 3.45}, "Ni3": {"Vzz_1e21_V_per_m2": 1.34, "asymmetry": 0.47, "isotope": "61Ni", "quadrupole_coupling_size_MHz": 5.24, "highest_NQR_line_MHz": 2.72}, "Pt": {"Vzz_1e21_V_per_m2": -8.5, "asymmetry": 0.66, "Vzz_axis": "along a"}}}, "structure": {"cell": {"a": 10.875, "b": 3.581, "c": 5.797, "beta": 108.44}, "sites": [["V", "2a", 0, 0, 0], ["Ni", "4i", 0.1193, 0, 0.6849], ["Ni", "4i", 0.226, 0, 0.3268], ["Ni", "4i", 0.3301, 0, 0.9973], ["Pt", "4i", 0.4442, 0, 0.6732]], "relaxed_in": "r²SCAN", "starting_structure": "a calculated one from the Alexandria database"}, "ground_state": {"method": "r²SCAN", "program": "our DFT code", "energy_above_hull_meV_per_atom": 32, "magnetic_order": "ferrimagnetic"}, "notes_on_the_results": {"notes": ["By Löwdin's projections in our DFT code, Pt's d orbitals hold 8.98 electrons, and dxy + dx²−y² − (dxz + dyz)/2 − dz² is −0.02, with z along the axis of Vzz. These counts move charge from anions to cations, so they compare only between sites with like neighbours, and to about 0.03 electron. A positive imbalance makes Vzz more positive, but uneven p orbitals, which aren't counted, often outweigh it.", "The gradient at Pt is what is left of large parts that cancel.", "The gradient at Ni1, Ni2 and Ni3 is less sure than the known error says. In our repeats of gradients over 0.3 × 10²¹ V/m² that passed our other checks, our DFT code's and VASP's sizes differed by over a quarter at 17 of 48 sites of Ni, against 4% of the sites of most other elements.", "At V, Ni1, Ni2 and Ni3, a coarser mesh of k-points may change the gradient by up to a quarter, or by 0.04 × 10²¹ V/m² where it is small.", "Where the asymmetry is near 1, Vzz's sign and axis say little."]}, "run_times": {"this_property": ["Our DFT code, r²SCAN single point with electric field gradients (9 atoms, 4,200 k-points, spin-polarised): 1.9 min on 16 vCPUs (Intel Xeon).", "Our DFT code, r²SCAN single point with electric field gradients on a coarser k-mesh as a check (9 atoms, 1,760 k-points, spin-polarised): 2.1 min on 16 vCPUs (Intel Xeon).", "Our DFT code, r²SCAN single point (9 atoms, 972 k-points, spin-polarised): 2.0 min on 16 vCPUs (AMD EPYC).", "Together these used 97 vCPU-minutes."]}}